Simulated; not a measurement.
{"material": "YCu2Si2", "structure_type": "ThCr2Si2 type", "space_group": "I4/mmm (139)", "method": "Plane-wave PAW DFT, on a perfect, fully ordered crystal. r²SCAN, PBEsol and RPBE each relaxed it at 0 K within its space group, and searched its primitive cell for a lower electronic or magnetic state. Each keeps its own lattice. The main method is r²SCAN, whose lattice and moments any further method takes, with no such search. Spin–orbit coupling is left out unless it's named. Each film or square line is a flawless single crystal at 295 K, with the bulk's bands, and with walls that are assumed to scatter every electron diffusely. Grain boundaries, liners, surface states and confinement are left out, so the narrowest widths only show that model's limit. It's solved in the relaxation-time approximation, in which each state takes the transport time of the nearest patch of the Fermi surface in the bulk's full Boltzmann solution for scattering by phonons. A mean is over 192 evenly spread orientations, as for long grains in series.", "lab_check": "This model passed its lab check on elemental metals' films. With diffuse faces the main method differed from 16 measured rises in resistivity of thin single-crystal films, of 6 elemental metals and nearly all from one laboratory, by 39% on average (12 too low), where our limit for passing is 50%, and gave about half of the one magnet's. It differed from 12 less certain values by a factor of 1.5 on average. An earlier study of this model missed a stricter limit on more films. Lines are unchecked. No compound has a firm check.", "conventional_cell_by_method": {"r²SCAN": {"a_A": 3.9634, "c_A": 9.9124}, "PBEsol": {"a_A": 3.9312, "c_A": 9.87}, "RPBE": {"a_A": 4.0136, "c_A": 10.0779}}, "primitive_cell_in_r²SCAN": {"vectors_A": [[-1.9817, 1.9817, 4.9562], [1.9817, -1.9817, 4.9562], [1.9817, 1.9817, -4.9562]], "fractional_sites": [["Y", 0.0, 0.0, 0.0], ["Si", 0.6185, 0.6185, 0.0], ["Si", 0.3815, 0.3815, 0.0], ["Cu", 0.25, 0.75, 0.5], ["Cu", 0.75, 0.25, 0.5]]}, "largest_difference_from_a_fuller_solution_on_the_Cartesian_axes_at_5_to_20_nm_percent": {"r²SCAN": 0.7, "PBEsol": 0.7, "RPBE": 0.5, "r²SCAN with spin–orbit coupling": 0.8}, "widths_nm": [2, 3, 4, 5, 7, 10, 15, 20, 30, 50], "mean_resistivity_uohm_cm": {"r²SCAN": {"bulk": 9.9, "film": [42.1, 32.6, 27.6, 24.4, 20.6, 17.5, 15.0, 13.7, 12.4, 11.3], "line": [85.8, 61.0, 48.4, 40.8, 32.0, 25.3, 20.1, 17.4, 14.8, 12.7]}, "PBEsol": {"bulk": 9.19, "film": [40.2, 31.1, 26.2, 23.2, 19.5, 16.5, 14.1, 12.9, 11.6, 10.6], "line": [82.5, 58.5, 46.4, 39.0, 30.6, 24.1, 19.1, 16.5, 13.9, 11.9]}, "RPBE": {"bulk": 10.7, "film": [44.2, 34.3, 29.1, 25.7, 21.8, 18.6, 16.0, 14.6, 13.2, 12.1], "line": [89.3, 63.6, 50.6, 42.7, 33.6, 26.7, 21.2, 18.5, 15.7, 13.6]}, "r²SCAN with spin–orbit coupling": {"bulk": 9.91, "film": [42.1, 32.7, 27.6, 24.4, 20.6, 17.5, 15.0, 13.7, 12.4, 11.3], "line": [85.9, 61.0, 48.5, 40.9, 32.1, 25.4, 20.1, 17.5, 14.8, 12.7]}}, "least_and_most_of_the_orientations_tried_in_r²SCAN_uohm_cm": {"film": {"5 nm": [19.4, 31.1], "10 nm": [15.3, 21.0], "20 nm": [12.8, 15.5]}, "line": {"5 nm": [34.1, 49.5], "10 nm": [22.2, 29.4], "20 nm": [16.0, 19.3]}}, "by_top_face_in_r²SCAN_uohm_cm": {"(001), with the current along [100]": {"film": {"5 nm": 19.4, "10 nm": 15.3, "20 nm": 12.8}, "line": {"5 nm": 48.9, "10 nm": 29.1, "20 nm": 19.1}}, "(001), with the current at right angles to [100]": {"film": {"5 nm": 19.4, "10 nm": 15.3, "20 nm": 12.8}, "line": {"5 nm": 48.9, "10 nm": 29.1, "20 nm": 19.1}}, "(100), with the current along [010]": {"film": {"5 nm": 30.6, "10 nm": 21.0, "20 nm": 15.5}, "line": {"5 nm": 48.9, "10 nm": 29.1, "20 nm": 19.1}}, "(100), with the current at right angles to [010]": {"film": {"5 nm": 22.3, "10 nm": 16.3, "20 nm": 13.0}, "line": {"5 nm": 36.3, "10 nm": 23.1, "20 nm": 16.2}}, "(110), with the current along [1-10]": {"film": {"5 nm": 21.8, "10 nm": 16.2, "20 nm": 13.0}, "line": {"5 nm": 34.3, "10 nm": 22.2, "20 nm": 16.0}}, "(110), with the current at right angles to [1-10]": {"film": {"5 nm": 21.9, "10 nm": 16.2, "20 nm": 12.9}, "line": {"5 nm": 36.2, "10 nm": 23.1, "20 nm": 16.2}}, "(101), with the current along [010]": {"film": {"5 nm": 31.1, "10 nm": 21.0, "20 nm": 15.4}, "line": {"5 nm": 49.5, "10 nm": 29.4, "20 nm": 19.3}}, "(101), with the current at right angles to [010]": {"film": {"5 nm": 22.2, "10 nm": 16.3, "20 nm": 13.1}, "line": {"5 nm": 36.5, "10 nm": 23.2, "20 nm": 16.4}}, "(111), with the current along [1-10]": {"film": {"5 nm": 22.1, "10 nm": 16.3, "20 nm": 13.1}, "line": {"5 nm": 34.5, "10 nm": 22.3, "20 nm": 16.1}}, "(111), with the current at right angles to [1-10]": {"film": {"5 nm": 22.0, "10 nm": 16.2, "20 nm": 13.0}, "line": {"5 nm": 36.6, "10 nm": 23.1, "20 nm": 16.3}}}, "mean_resistivity_of_a_10_nm_line": {"range_across_methods_as_percent_of_their_mean": 10.0, "over_copper's_in_the_same_functional": {"r²SCAN": 3.12, "PBEsol": 3.01, "RPBE": 3.07, "r²SCAN with spin–orbit coupling": 3.13}}, "mean_resistivity_of_a_5_nm_line": {"range_across_methods_as_percent_of_their_mean": 8.9, "over_copper's_in_the_same_functional": {"r²SCAN": 2.81, "PBEsol": 2.72, "RPBE": 2.77, "r²SCAN with spin–orbit coupling": 2.82}}, "run_times": ["r²SCAN relaxation of the crystal, with a search for lower electronic states, in the DFT code (5 atoms): 207 s on 32 vCPUs (AMD EPYC).", "PBEsol relaxation of the crystal, with a search for lower electronic states, in the DFT code (5 atoms): 162 s on 32 vCPUs (AMD EPYC).", "RPBE relaxation of the crystal, with a search for lower electronic states, in the DFT code (5 atoms): 107 s on 32 vCPUs (AMD EPYC).", "r²SCAN phonons and phonon-limited resistivity, in the DFT code (5 atoms): 1,120 s on 32 vCPUs (AMD EPYC).", "PBEsol phonons and phonon-limited resistivity, in the DFT code (5 atoms): 442 s on 32 vCPUs (AMD EPYC).", "RPBE phonons and phonon-limited resistivity, in the DFT code (5 atoms): 636 s on 32 vCPUs (AMD EPYC).", "r²SCAN with spin–orbit coupling phonons and phonon-limited resistivity, in the DFT code (5 atoms): 363 s on one H100."]}